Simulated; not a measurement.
{"formula": "ScPaGe2O8", "space_group": "I-4m2", "property": "electric field gradients and quadrupole couplings", "method": {"name": "r²SCAN", "program": "dft", "known_error": "In our tests on 74 crystals, 83 quadrupole couplings of various elements lay typically 10% from the measured ones, and within 25% four times in five, though small ones can be far off."}, "notes": ["The gradients are for atoms at rest. Vzz is the tensor's principal value of largest size. A coupling is the size of eQVzz/h, for the isotope's tabulated quadrupole moment Q (Stone, IAEA, INDC(NDS)-0833, 2021). A site's number counts its element's sites in the structure's order. The gradients are calculated with harder PAW data than usual, which can change the gradients at elements other than Pa by about a tenth.", "Spin–orbit coupling is left out, which can move the gradients at and beside Pa. In our tests it moved some heavy elements' by next to nothing, and Bi's in Bi₂Se₃ by over half.", "The remaining notes are on the crystal's structure and ground state.", "Few compounds of Pa have been made, so a missing competing phase is likelier than usual.", "Where empty 5f levels set the gap, that in r²SCAN can be far narrower than a hybrid functional's, and we haven't tested it against measurement.", "With spin–orbit coupling a gap in r²SCAN is usually too narrow, so it needn't be nearer the real one than the gap without."], "structure": {"cell": {"a": 6.847, "c": 6.383}, "sites": [["Sc", "2a", 0, 0, 0], ["Pa", "2c", 0, 0.5, 0.25], ["Ge", "2b", 0, 0, 0.5], ["Ge", "2d", 0, 0.5, 0.75], ["O", "8i", 0.1853, 0, 0.6864], ["O", "8i", 0.3099, 0, 0.0651]], "relaxed_in": "r²SCAN", "starting_structure": "a calculated one from the Alexandria database"}, "values": {"sites": {"Sc": {"Vzz_1e21_V_per_m2": 3.13, "asymmetry": 0.0, "isotope": "45Sc", "quadrupole_coupling_size_MHz": 16.7, "highest_NQR_line_MHz": 3.57}, "Pa": {"Vzz_1e21_V_per_m2": 19.5, "asymmetry": 0.0, "Vzz_axis": "along c"}, "Ge1": {"Vzz_1e21_V_per_m2": -7.23, "asymmetry": 0.0, "isotope": "73Ge", "quadrupole_coupling_size_MHz": 34.2, "highest_NQR_line_MHz": 5.71}, "Ge2": {"Vzz_1e21_V_per_m2": -5.47, "asymmetry": 0.0, "isotope": "73Ge", "quadrupole_coupling_size_MHz": 25.9, "highest_NQR_line_MHz": 4.32}, "O1": {"Vzz_1e21_V_per_m2": 8.45, "asymmetry": 0.24, "isotope": "17O", "quadrupole_coupling_size_MHz": 5.23, "highest_NQR_line_MHz": 1.55}, "O2": {"Vzz_1e21_V_per_m2": 8.22, "asymmetry": 0.3, "isotope": "17O", "quadrupole_coupling_size_MHz": 5.09, "highest_NQR_line_MHz": 1.5}}}, "ground_state": {"method": "r²SCAN", "program": "dft", "energy_above_hull_meV_per_atom": 41, "magnetic_order": "none"}, "run_times": {"this_property": ["r²SCAN single point with electric field gradients (12 atoms, 256 k-points, 800 eV cutoff): 29 s on 4 vCPUs (Intel Xeon)."]}}